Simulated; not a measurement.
{"formula": "MoSe2", "space_group": "P6_3/mmc", "property": "a dopant's or impurity's charge states, levels and formation energy", "of": {"defect": "interstitial Pd"}, "series": ["Guests between the atoms in MoSe2 (P6_3/mmc)", "Pd between the atoms in different crystals"], "results": {"r²SCAN+rVV10": {"method": {"name": "r²SCAN+rVV10 supercell at one k-point, searched from several starting structures in PBEsol, corrected for its size, and set against HSE06's band edges, with the energies of the states that are stable or nearly so from a larger supercell of 114 atoms at four k-points", "program": "VASP 6.6.1 for the supercells and the alignment of the band edges, and our DFT code for the host's permittivities, gap in HSE06 and competing phases, with our own scripts for the search, the relaxations and the size correction", "known_error": "As it's run here, against 10 measured levels of interstitials (all in Si or Ge), this method was 0.08 eV off on average, or 7% of the gap (18% at worst), where guessing mid-gap is 27% off. Any that it didn't find in the gap (2) count as at its edge. That passed our mark. As it's run here, against 33 measured levels of 4d and 5d metals on a site (21 in Si or Ge), this method was 0.18 eV off on average, or 14% of the gap (35% at worst), and mostly too high, where guessing mid-gap is 26% off. Any that it didn't find in the gap (5) count as at its edge. That passed our mark. The tests of the method as it's run here weren't blind: the calculation, and our rules for which values count, were refined after results on those cases had been seen, though nothing was fitted to them. Formation energies were checked only for 8 interstitial 3d metals in Si, and were 0.43 eV (16%) from measured ones on average, and mostly too low.", "formation_energies": "They are VASP's, all lowered by 0.04 eV, which is our DFT code's difference from it on single points at a charge of 0, each with its own elements. That is because VASP's PAW files here are lighter."}, "values": {"host_band_gap_in_HSE06_eV": 1.39, "stable_charges": [0], "further_charges_may_be_stable": true, "transition_levels": [], "formation_energy_with_fermi_level_at_valence_band_top_eV": {"+2": 1.85, "+1": 1.51, "0": 1.39}, "formation_energy_with_fermi_level_in_mid_gap_eV": 1.39, "growth_for_these_energies": {"favours_the_defect": "most", "chemical_potentials_from_elements_at_0_K_eV": {"Pd": -0.02}, "in_equilibrium_with": ["solid MoPd₈ from Alexandria", "solid Pd₁₇Se₁₅ from the Materials Project"]}}, "bader_charges": {"method": "Bader's partition of r²SCAN+rVV10's density in our DFT code, on VASP's structures and spins, in units of e. They are usually much smaller than formal charges.", "by_the_cell's_charge": {"0": {"guest": 0.0, "nearest_neighbours": [{"element": "Mo", "count": 1, "mean_charge": 1.04, "in_the_perfect_crystal": 1.07}, {"element": "Se", "count": 4, "mean_charge": -0.51, "in_the_perfect_crystal": -0.53}]}}}, "second_code": {"method": "Our DFT code repeated the stable states in r²SCAN+rVV10 as single points on VASP's structures and spins, with its own PAW files and its own energies of the elements. It then searched each for a lower electronic state, with the spin free and the atoms held. The structures, the band edges, any change in a larger supercell and any hydrogen-like estimate are taken from the first calculation, so those aren't checked.", "formation_energy_from_the_elements_in_mid_gap": {"VASP_eV": 1.41, "dft_eV": 1.37, "difference_as_percent": -3.0}, "search_by_charge": {"0": "It found no state more than 0.05 eV lower."}}}, "HSE06": {"method": {"name": "HSE06 supercell at one k-point, with the atoms relaxed from where r²SCAN+rVV10 left them after a search in PBEsol, and corrected for its size, with r²SCAN+rVV10's changes of energy in a larger supercell of 114 atoms at four k-points", "program": "Our DFT code, after the semilocal runs in VASP 6.6.1, with our own scripts for the search, the relaxations and the size correction", "known_error": "As it's run here, against 9 measured levels of interstitials (all in Si or Ge), this method was 0.13 eV off on average, or 12% of the gap (28% at worst), where guessing mid-gap is 26% off. Any that it didn't find in the gap (2) count as at its edge. That missed our pass mark, since it lacked over a fifth of the levels. It gave no value for 1 more. As it's run here, against 33 measured levels of 4d and 5d metals on a site (21 in Si or Ge), this method was 0.12 eV off on average, or 10% of the gap (32% at worst), and mostly too high, where guessing mid-gap is 26% off. Any that it didn't find in the gap (6) count as at its edge. That passed our mark. The tests of the method as it's run here weren't blind: the calculation, and our rules for which values count, were refined after results on those cases had been seen, though nothing was fitted to them."}, "values": {"host_band_gap_eV": 1.41, "stable_charges": [0], "further_charges_may_be_stable": true, "transition_levels": []}}, "DD-RSH-CAM": {"method": {"name": "DD-RSH-CAM supercell at one k-point, with the atoms relaxed from where r²SCAN+rVV10 left them after a search in PBEsol, and corrected for its size, with r²SCAN+rVV10's changes of energy in a larger supercell of 114 atoms at four k-points", "program": "Our DFT code, after the semilocal runs in VASP 6.6.1, with our own scripts for the search, the relaxations and the size correction", "known_error": "As it's run here, against 9 measured levels of interstitials (all in Si or Ge), this method was 0.23 eV off on average, or 20% of the gap (54% at worst), and mostly too high, where guessing mid-gap is 26% off. Any that it didn't find in the gap (2) count as at its edge. That missed our pass mark, since it lacked over a fifth of the levels. It gave no value for 1 more. As it's run here, against 31 measured levels of 4d and 5d metals on a site (21 in Si or Ge), this method was 0.17 eV off on average, or 13% of the gap (32% at worst), and mostly too high, where guessing mid-gap is 25% off. Any that it didn't find in the gap (6) count as at its edge. That passed our mark. It gave no value for 2 more. The tests of the method as it's run here weren't blind: the calculation, and our rules for which values count, were refined after results on those cases had been seen, though nothing was fitted to them."}, "values": {"host_band_gap_eV": 1.38, "stable_charges": [0], "further_charges_may_be_stable": true, "transition_levels": []}}}, "agreement": "The functionals r²SCAN+rVV10, HSE06 and DD-RSH-CAM agree that this defect stays neutral, with no donor or acceptor level. Further charges may be stable in each. These results aren't independent: the hybrids start from r²SCAN+rVV10's structures and spins, or from each other's, and try no other charge, and r²SCAN+rVV10 takes HSE06's band edges.", "formation_energy_from_the_elements_in_mid_gap": {"about": "The guest comes from its element at 0 K, and any atom that it replaces returns to its own, so no compound limits their chemical potentials. The Fermi level is in the middle of HSE06's gap, and each method has its own lowest charge there. The elements have r²SCAN's structures and magnetic orders in each method, but for weak moments and moves worth under 0.05 eV, and any change that r²SCAN found in a larger supercell is added in each. Unless it's noted otherwise, the r²SCAN and rev-vdW-DF2 values are VASP's, shifted by our DFT code's difference from it on single points in r²SCAN. The HSE06 value comes from the same code and supercells as its levels, with no dispersion forces. The rev-vdW-DF2 value comes from single points in VASP on r²SCAN's structures and spins, at each charge within 0.5 eV of the lowest in r²SCAN. HSE06's and rev-vdW-DF2's formation energies haven't been checked against measurements. HSE06's value rests on elemental Pd, and a hybrid is poorly suited to a metal with partly filled d bands.", "r²SCAN+rVV10": {"program": "VASP, shifted towards our DFT code", "charge": 0, "energy_eV": 1.37}, "HSE06": {"program": "our DFT code", "charge": 0, "energy_eV": 1.08, "by_charge_with_fermi_level_at_valence_band_top_eV": {"0": 1.08}}, "rev-vdW-DF2": {"program": "VASP, shifted towards our DFT code", "charge": 0, "energy_eV": 1.4}, "agreement": {"on_the_sign": "they agree", "spread_eV": 0.32, "spread_as_percent_of_the_mean_size": 25}}, "explaining_quantities": {"about": "These are for the first supercell, and the charges that came out stable, except those whose energy is only an estimate. Each functional relaxes from the last one's structure, and stops once it's predicted to gain under 8 meV more (16 in r²SCAN, after its first step), so distances may be a few hundredths of an Å off its own minimum, or still the last one's. One k-point can split bonds that should be equal, by as much as 6% for a soft centre in a narrow gap, and so a splitting of that size doesn't show a real distortion. A guest's move off its site may be false too. Orbitals are Kohn–Sham ones at the supercell's one k-point, which misses the band edges, and count from that functional's own valence-band top with no correction for the cell's charge, so they aren't transition levels. The nearest atoms needn't all be bonded.", "host_band_edges_on_r²SCAN+rVV10's_structure_with_the_mean_potentials_aligned": {"r²SCAN+rVV10": {"valence_band_top_eV": 0.0, "conduction_band_bottom_eV": 0.98}, "HSE06": {"valence_band_top_eV": -0.24, "conduction_band_bottom_eV": 1.15}}, "host_static_permittivity_in_r²SCAN_principal_values": [6.8, 16.4, 16.4], "r²SCAN+rVV10": {"moments_and_shares": "within VASP's atomic spheres", "by_charge": {"0": {"nearest_atoms_Å": {"Se": [2.32, 2.4, 2.41, 2.41], "Mo": [2.81]}, "largest_move_of_a_host_atom_Å": 0.21, "the_cell's_moment_μB": 0, "highest_filled_orbital": {"eV": -0.03, "percent_on_the_guest": 15}, "lowest_empty_orbital": {"eV": 1.25, "percent_on_the_guest": 1}}}}, "HSE06": {"moments_and_shares": "Hirshfeld's and Voronoi's, in our DFT code", "by_charge": {"+1": {"is_settled": false, "nearest_atoms_Å": {"Se": [2.33, 2.41, 2.41, 2.41], "Mo": [2.81]}, "largest_move_of_a_host_atom_Å": 0.2, "the_cell's_moment_μB": 1, "moment_on_the_guest_μB": 0.2, "highest_filled_orbital": {"eV": -0.19, "percent_on_the_guest": 6}, "lowest_empty_orbital": {"eV": 0.28, "percent_on_the_guest": 16}}, "0": {"nearest_atoms_Å": {"Se": [2.33, 2.4, 2.42, 2.42], "Mo": [2.8]}, "largest_move_of_a_host_atom_Å": 0.21, "the_cell's_moment_μB": 0, "highest_filled_orbital": {"eV": -0.03, "percent_on_the_guest": 12}, "lowest_empty_orbital": {"eV": 1.7, "percent_on_the_guest": 1}}}}, "DD-RSH-CAM": {"moments_and_shares": "Hirshfeld's and Voronoi's, in our DFT code", "by_charge": {"+1": {"is_settled": false, "nearest_atoms_Å": {"Se": [2.33, 2.41, 2.42, 2.42], "Mo": [2.81]}, "largest_move_of_a_host_atom_Å": 0.21, "the_cell's_moment_μB": 1, "moment_on_the_guest_μB": 0.2, "highest_filled_orbital": {"eV": -0.19, "percent_on_the_guest": 5}, "lowest_empty_orbital": {"eV": 0.34, "percent_on_the_guest": 16}}, "0": {"nearest_atoms_Å": {"Se": [2.33, 2.41, 2.42, 2.42], "Mo": [2.8]}, "largest_move_of_a_host_atom_Å": 0.21, "the_cell's_moment_μB": 0, "highest_filled_orbital": {"eV": -0.04, "percent_on_the_guest": 11}, "lowest_empty_orbital": {"eV": 1.67, "percent_on_the_guest": 1}}}}}, "structure": {"host": {"relaxed_in": "r²SCAN+rVV10", "relaxed_by": "our DFT code", "cell": {"a": 3.305, "c": 13.093}, "sites": [["Mo", "2c", "1/3", "2/3", 0.25], ["Se", "4f", "1/3", "2/3", 0.6234]], "starting_structure": "a calculated one from the Materials Project"}, "defect_in_r²SCAN+rVV10": {"supercell_vectors_Å": [[9.916, 0.0, 0.0], [4.958, 8.588, 0.0], [0.0, 0.0, 13.093]], "the_16_nearest_atoms_from_the_guest_by_charge_Å": {"0": [["Se", 0.02, 0.01, -2.32], ["Se", -1.79, -1.03, 1.22], ["Se", 1.82, -1.01, 1.22], ["Se", 0.03, 2.08, 1.22], ["Mo", 0.01, 0.01, 2.81], ["Se", -3.27, 0.0, -2.17], ["Se", -1.63, -2.84, -2.16], ["Se", 1.68, -2.84, -2.16], ["Se", -1.62, 2.87, -2.16], ["Se", 3.32, 0.01, -2.16], ["Se", 1.66, 2.87, -2.16], ["Se", 0.02, -3.8, 1.23], ["Se", -3.28, 1.93, 1.23], ["Se", 3.34, 1.93, 1.24], ["Mo", -1.66, -0.96, -3.87], ["Mo", 1.71, -0.96, -3.86]]}}}, "notes": {"on all the methods": ["Charges from +4 to 0 were calculated, in a supercell of 54 atoms whose images lie 9.9 Å apart. There, at one mean-value k-point, away from Γ, VASP relaxed 89 defect structures with PBEsol, and then, with r²SCAN+rVV10, the best at each charge that the defect held. A relaxation stops, often at its first step in the second functional, once it is predicted to gain under 4 meV more in the first or 8 meV in the second (16 after its first step), and that gain is counted. One that runs out of steps may have up to 50 meV left. The size correction (after Kumagai and Oba) uses a static permittivity of 6.8 to 16.4 by axis. That correction takes the crystal as uniform, and served for the search's comparisons of sites, structures and spins in PBEsol and r²SCAN+rVV10, and for relaxation energies. For the formation energies and levels it was then replaced, in each functional and supercell, by a like correction for a Gaussian charge in a stack of dielectric slabs, one for each layer, with 0.6 Å of vacuum between them and the same overall permittivities. That includes a dipole across the nearest gap between layers, whose size was matched to the far atoms' potentials. None of the tests against measurements used the slabs. Of the structures in PBEsol, 72 began from random places, at charges of +2, +1 and 0, and ten of these came to no usable end. An earlier best structure at each such charge was also relaxed further in PBEsol, towards a tolerance of 0.2 meV. Where PBEsol left other forms near the best there, the lowest few were relaxed in r²SCAN+rVV10 too. That stage found no clearly lower state that is counted.", "Only its likeliest places and some random ones were calculated, so a lower one may have been missed.", "A guest that takes a host atom's site, and leaves that atom between the others, can count as this defect too, but the search often misses such forms. The values aren't compared with those of the two as separate defects, which may cost less.", "Only the nearest neighbours are listed, so longer bonds may be left out.", "Every value leaves out spin–orbit coupling, which in r²SCAN+rVV10 hardly changes the host's gap.", "The host was relaxed with its symmetry kept. On a coarser k-mesh that both codes took, VASP's gap with the supercell's PAW files differs from our DFT code's in HSE06 by −0.001 eV (−0.1%), and in DD-RSH-CAM by +0.014 eV (+1.0%).", "DD-RSH-CAM's share of exact exchange comes from the electronic permittivity in r²SCAN, and wasn't made self-consistent. Fitted to the screening in the random-phase approximation on r²SCAN's bands, its inverse range is 1.35 Å⁻¹.", "The search can still miss a lower structure. In 91 settled defects of a random sample, twelve further random starting structures at each charge that they held lowered the least energy at some Fermi level by over 0.1 eV in 11, in r²SCAN's first supercell. The median of those falls was 0.4 eV (17% of the gap), and the largest 1.9 eV. Counting unstable charges too, 27 of 424 states fell by over 0.1 eV. This record's search had one more round than was tested there, and how often that still misses a structure wasn't measured.", "To scale any error here, 0.1 eV is 7.2% of this crystal's gap in HSE06. The tests and other runs of ours that the methods' notes cite mostly used earlier builds of the programs."], "on r²SCAN+rVV10": ["Aligned by the mean electrostatic potential, HSE06's valence-band top lies 0.24 eV below r²SCAN+rVV10's, and its conduction-band bottom 0.18 eV above r²SCAN+rVV10's, whose gap is 0.98 eV with the supercell's settings. Unless it is said below, a deep level stays put while those edges move, so its depth changes by that edge's shift.", "With r²SCAN+rVV10, VASP also relaxed the states that are stable or nearly so in a larger supercell, of 114 atoms whose images lie 14.4 Å apart, and corrected them likewise. That changed their energies by 0.00 eV at +2, +0.03 eV at +1 and +0.03 eV at 0. In that cell they and the perfect crystal were last relaxed with four k-points in place of one, which by itself changed their energies by up to 0.01 eV, except that a state with a trapped or a widely spread carrier kept one, and takes that change from a state without it. The results include those changes, while the structures are the first cell's. Any other charge takes the change of the nearest one that was repeated. Counting from the valence-band top, the first cell alone gave no level in the gap.", "The defect is neutral at every Fermi level, with no level in the gap. No positive state was found to be stable in the gap (though the crossing (+1/0) lies only 0.12 eV inside the valence band).", "At a charge of 0, it has 4 Se at 2.32 to 2.41 Å and 1 Mo at 2.81 Å.", "From its element at 0 K, whatever else that would form, it costs 0.02 eV less.", "Each layer's mean position in its plane was held, since in a supercell one defect can make whole layers slide, as it couldn't in a large crystal. Where Pd has a partly filled d or f shell, its levels are less sure, since r²SCAN misplaces such a shell. No run was made at a negative charge, since the search stops where PBEsol shows no level of the defect's own for more electrons, so such a state isn't ruled out. At a charge of +1 the defect misses being stable only because an empty level with a wide orbital is taken to move with the valence-band top. If that level is really the defect's own, the defect may turn positive in the gap after all. No sure result came of the search for a distortion that traps an electron at a charge of +2, so a lower state at a charge of +1 may have been missed.", "At a charge of +2 and +1, where it isn't stable, the last carriers may be the band's own, which only so small a cell holds near the defect.", "The chemical potentials rest on energies at 0 K in r²SCAN+rVV10, by our DFT code, of the elements, the host and any competing phases, each relaxed within its symmetry and searched for lower magnetic states in small cells. Those phases were picked from lists of known and predicted crystals by earlier calculations and learned potentials' estimates, so one may have been missed. Unmeasured cells that seem to be only the host with a little of the guest weren't counted.", "The potentials depend on a compound of which our lists have no measured structure. If it isn't really so stable, the defect would usually cost less."], "on HSE06": ["Our DFT code then relaxed the perfect cell and three of the defect's structures in HSE06, on the same lattice but without dispersion forces. The perfect cell's atoms moved by up to 0.02 Å, which gained 0.16 eV, and the defect's structures were given the same moves beforehand. The valence-band top and the gap of 1.41 eV are HSE06's by our DFT code for the crystal's own cell, whose atoms were relaxed likewise, but on a k-mesh and with its symmetry kept. That widened the gap by 0.02 eV.", "A charge of +1 isn't counted, since its last carriers may belong to the host, and stay near the defect only in so small a cell. But it may be a real state of the defect.", "At each structure's end our DFT code searched for a lower electronic state, with the net spin free. The atoms were held in that search, so it can miss a state that is lower only once they have moved. For the states that count it found none more than 0.03 eV lower.", "With r²SCAN+rVV10, VASP also relaxed the states that are stable or nearly so in a larger supercell, of 114 atoms whose images lie 14.4 Å apart, and corrected them likewise. That changed their energies by 0.00 eV at +2, +0.03 eV at +1 and +0.03 eV at 0. In that cell they and the perfect crystal were last relaxed with four k-points in place of one, which by itself changed their energies by up to 0.01 eV, except that a state with a trapped or a widely spread carrier kept one, and takes that change from a state without it. HSE06 wasn't run in that cell, and its energies at those charges are given the same changes. Any other charge takes the change of the nearest one that was repeated.", "As the Fermi level rises through the gap, the defect's charge seems to go from +1 to 0. (+1/0) isn't settled, and came out 0.03 eV above the valence-band top and 1.38 eV below the conduction-band bottom. No negative state was found to be stable in the gap.", "Counting from the valence-band top, the study from r²SCAN+rVV10's energies, in HSE06's gap of 1.39 eV on r²SCAN's structure, has no level in the gap.", "At a charge of +1, with one unpaired electron and 44% of the atoms' spin on one Pd and four Mo, it has 4 Se at 2.33 to 2.41 Å and 1 Mo at 2.81 Å. At a charge of 0, it has 4 Se at 2.33 to 2.42 Å and 1 Mo at 2.80 Å.", "The defect's own relaxation in HSE06 gained 0.02 eV at +2, 0.01 eV at +1 and 0.01 eV at 0.", "Each layer's mean position in its plane was held, since in a supercell one defect can make whole layers slide, as it couldn't in a large crystal. Where Pd has a partly filled d or f shell, its levels are less sure, since its starting structures and spins come from semilocal functionals, and a hybrid too can misplace such a shell. No run was made at a negative charge, since the search stops where PBEsol shows no level of the defect's own for more electrons, so such a state isn't ruled out. No sure result came of the search for a distortion that traps an electron at a charge of +2, so a lower state at a charge of +1 may have been missed."], "on DD-RSH-CAM": ["Our DFT code then relaxed the perfect cell and three of the defect's structures in DD-RSH-CAM, on the same lattice but without dispersion forces. The perfect cell's atoms moved by up to 0.02 Å, which gained 0.14 eV, and the defect's structures were given the same moves beforehand. The valence-band top and the gap of 1.38 eV are DD-RSH-CAM's by our DFT code for the crystal's own cell, whose atoms were relaxed likewise, but on a k-mesh and with its symmetry kept. That widened the gap by 0.02 eV. DD-RSH-CAM's share of exact exchange falls from 100% at short range to 8% at long range, which is the inverse of the crystal's electronic permittivity, and is half way between at 0.4 Å. Where a band edge is made of d levels whose shell isn't full, DD-RSH-CAM's gap can be far too wide: by 1 to 3 eV in the monoxides from MnO to NiO (Liu et al., 2020, J. Phys.: Condens. Matter 32, 015502). In our tests it is 0.7 eV too wide in TiO₂, whose shell is empty, and in LiCoO₂, whose cobalt has no moment, it is 6.5 eV where HSE06 gives 4.2.", "A charge of +1 isn't counted, since its last carriers may belong to the host, and stay near the defect only in so small a cell. But it may be a real state of the defect.", "At each structure's end our DFT code searched for a lower electronic state, with the net spin free. The atoms were held in that search, so it can miss a state that is lower only once they have moved. For the states that count it found none more than 0.03 eV lower.", "With r²SCAN+rVV10, VASP also relaxed the states that are stable or nearly so in a larger supercell, of 114 atoms whose images lie 14.4 Å apart, and corrected them likewise. That changed their energies by 0.00 eV at +2, +0.03 eV at +1 and +0.03 eV at 0. In that cell they and the perfect crystal were last relaxed with four k-points in place of one, which by itself changed their energies by up to 0.01 eV, except that a state with a trapped or a widely spread carrier kept one, and takes that change from a state without it. DD-RSH-CAM wasn't run in that cell, and its energies at those charges are given the same changes. Any other charge takes the change of the nearest one that was repeated.", "As the Fermi level rises through the gap, the defect's charge seems to go from +1 to 0. (+1/0) isn't settled, and came out 0.06 eV above the valence-band top and 1.33 eV below the conduction-band bottom. No negative state was found to be stable in the gap.", "Counting from the valence-band top, the study from r²SCAN+rVV10's energies, in HSE06's gap of 1.4 eV, has no level in the gap.", "At a charge of +1, with one unpaired electron and 51% of the atoms' spin on one Pd and five Mo, it has 4 Se at 2.33 to 2.42 Å and 1 Mo at 2.81 Å. At a charge of 0, it has 4 Se at 2.33 to 2.42 Å and 1 Mo at 2.80 Å.", "The defect's own relaxation in DD-RSH-CAM gained 0.01 eV at +2, 0.01 eV at +1 and 0.01 eV at 0.", "Each layer's mean position in its plane was held, since in a supercell one defect can make whole layers slide, as it couldn't in a large crystal. Where Pd has a partly filled d or f shell, its levels are less sure, since its starting structures and spins come from semilocal functionals, and a hybrid too can misplace such a shell. No run was made at a negative charge, since the search stops where PBEsol shows no level of the defect's own for more electrons, so such a state isn't ruled out. No sure result came of the search for a distortion that traps an electron at a charge of +2, so a lower state at a charge of +1 may have been missed."]}, "run_times": ["HSE06 single point, with a search for lower states, in our DFT code (54 atoms): 1,041 s on 8 vCPUs (Intel Xeon).", "HSE06 relaxation, with a search for lower states, in our DFT code, 4 runs (54 to 55 atoms): 530 to 753 s each on 8 vCPUs (AMD EPYC, Intel Xeon).", "HSE06 band edges of the host in our DFT code, 2 runs (6 atoms): 7 to 11 s each on 16 vCPUs (Intel Xeon).", "HSE06 relaxation of the host's own cell in our DFT code (6 atoms): 10 s on 8 vCPUs (AMD EPYC).", "DD-RSH-CAM single point, with a search for lower states, in our DFT code (54 atoms): 1,826 s on 8 vCPUs (Intel Xeon).", "DD-RSH-CAM relaxation, with a search for lower states, in our DFT code, 4 runs (54 to 55 atoms): 791 to 1,499 s each on 8 vCPUs (AMD EPYC, Intel Xeon).", "DD-RSH-CAM band edges of the host in our DFT code, 2 runs (6 atoms): 12 to 14 s each on 16 vCPUs (Intel Xeon).", "DD-RSH-CAM relaxation of the host's own cell in our DFT code (6 atoms): 13 s on 8 vCPUs (AMD EPYC).", "HSE06 single point of a reference in our DFT code (1 atoms): 12 s on 8 vCPUs (AMD EPYC).", "r²SCAN+rVV10 single point, with a search for lower states, in our DFT code, 2 runs (54 to 55 atoms): 124 to 211 s each on 8 vCPUs (AMD EPYC, Intel Xeon).", "r²SCAN+rVV10 single point of a reference in our DFT code (1 atoms): 4 s on 8 vCPUs (AMD EPYC)."]}